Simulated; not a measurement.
{"material": "amorphous Hf₆₅Al₂₈Zr₇ oxide", "family": "amorphous high-κ oxides", "design": {"base": "Hf", "second": "Zr", "second_percent": 7, "third": "Al", "third_percent": 28, "fourth": null, "fourth_percent": 0, "nitrogen": 0}, "nominal_atomic_percent": {"Al": 9.79, "Hf": 22.73, "O": 65.03, "Zr": 2.45}, "method": "One cell of this glass, which learned potentials quenched from the melt and DFT then relaxed. One cell's values scatter about the glass's. Springs kept the hot anions from pairing. So fast a quench leaves more disorder than a real glass has, and the composition may really crystallise or unmix. VASP then calculated the cells in r²SCAN+rVV10 at one k-point, without spin. A cell counts as relaxed if no force is over 0.15 eV/Å. A learned potential proposes how the ions follow a strain or a field, and directions in which it slides are pinned. That can leave one cell's modulus a fifth too high. The moduli are Voigt's averages, an upper bound. Neighbours are counted within 1.32 times the cation's usual distance to its three nearest anions, and their means are over the cations. The mean bond length averages each kind of bond's median. The formation energy is from the elements' crystals and molecules, whose runs had their own cutoff and k-meshes, with no correction. The electrons' responses are plain r²SCAN's. The spectrum is of independent electrons on a finer mesh, with the empty bands raised by HSE06's shift. Tauc's line is fitted where α is 30,000 to 200,000 per cm, and no gap is given where it ends well below the cells' lowest transitions. The index is at 633 nm, from ε∞ in a finite field, with that spectrum's dispersion.", "check_against_measurements": {"summary": "Against measurements on dense films and bulk glasses of oxides and oxynitrides, this method's mean error, and its root-mean-square error in a change, were: density 1% low and 5% (45 cases); Young's modulus 18% low and 21% (29 cases); index 1% high and 3% (34 cases); dielectric constant κ 3% low and 37% (76 cases); Tauc gap 13% low and 23% (31 cases, and 1 with no value). Over amorphous materials of all sorts, they were 1% high and 2% for 50 bond lengths, and 1% high and 13% for 53 coordination numbers. No formation energy or thermal conductivity was compared.", "properties": {"density": {"bar": "met", "least_change_taken_as_resolved": "12%"}, "Young's modulus": {"bar": "missed, with an error in a change of 21% (23% among films), against a bar of 11% and 64% for predicting no change", "least_change_taken_as_resolved": "26%"}, "refractive index": {"bar": "missed, with an error in a change of 4.1% among films, against a bar of 3.5% and 19% for predicting no change", "least_change_taken_as_resolved": "7%"}, "dielectric constant κ": {"bar": "missed, with an error in a change of 37% (45% among films), against a bar of 15% and 90% for predicting no change", "least_change_taken_as_resolved": "57%"}, "Tauc gap": {"bar": "missed, with an error in a change of 23%, against a bar of 9% and 39% for predicting no change", "least_change_taken_as_resolved": "26%"}, "mean bond length": {"bar": "missed, with an error in a change of 2.7% among films, against a bar of 2% and 22% for predicting no change", "least_change_taken_as_resolved": "4%"}, "mean coordination number": {"bar": "missed, with an error in a change of 13% (15% among films), against a bar of 10% and 69% for predicting no change", "least_change_taken_as_resolved": "17%"}}}, "atoms_in_the_cell": {"Al": 10, "Hf": 23, "O": 65, "Zr": 2}, "density_g_per_cm3": 7.71, "youngs_modulus_gpa": 149.814, "mean_coordination": 5.886, "mean_bond_length_angstrom": 2.044, "formation_energy_ev_per_atom": -3.573, "bulk_modulus_gpa": 125.281, "shear_modulus_gpa": 57.59, "failures": [], "structure_from_the_learned_potential": {"cubic_cell_side_angstrom": 10.669, "positions_angstrom": {"Al": [[3.89, 0.788, 4.841], [3.015, 0.487, 7.796], [5.583, 1.695, 9.21], [9.267, 5.09, 5.442], [0.481, 7.942, 8.301], [7.737, 7.286, 3.079], [1.208, 4.977, 9.238], [3.435, 6.691, 8.264], [10.336, 0.019, 7.062], [7.636, 3.322, 7.86]], "Hf": [[4.894, 9.037, 2.528], [4.469, 9.747, 10.056], [8.002, 1.405, 0.29], [8.961, 5.747, 8.892], [6.308, 5.807, 6.388], [0.529, 0.15, 3.507], [5.16, 1.629, 1.713], [0.501, 0.145, 10.33], [3.249, 6.588, 1.171], [0.436, 2.84, 7.266], [8.305, 9.03, 9.154], [0.402, 7.075, 3.534], [10.151, 6.924, 0.742], [9.23, 2.349, 4.852], [3.616, 5.892, 4.374], [3.628, 3.805, 10.51], [8.448, 8.224, 6.015], [10.381, 3.608, 1.235], [6.072, 3.12, 4.551], [7.538, 10.471, 3.878], [2.277, 8.444, 5.883], [5.412, 9.117, 7.075], [2.506, 3.024, 3.252]], "O": [[2.912, 5.053, 2.64], [2.324, 1.902, 7.06], [5.414, 5.09, 4.727], [8.136, 4.055, 4.516], [2.939, 4.016, 5.023], [4.094, 10.483, 1.409], [0.804, 9.319, 7.05], [8.343, 3.153, 1.277], [6.847, 8.789, 2.756], [1.871, 6.664, 4.89], [1.91, 7.181, 7.509], [2.553, 10.635, 9.479], [4.055, 8.32, 8.519], [4.989, 10.346, 3.985], [7.163, 6.089, 2.008], [4.445, 8.106, 0.598], [6.796, 9.562, 5.684], [10.623, 5.453, 2.397], [2.266, 1.06, 4.073], [10.305, 4.219, 8.563], [8.854, 10.348, 10.523], [7.004, 0.783, 2.064], [9.295, 0.916, 3.377], [7.318, 1.947, 8.992], [6.78, 7.541, 7.307], [10.583, 3.892, 5.533], [7.349, 6.917, 4.806], [5.607, 2.879, 0.134], [8.808, 9.914, 7.383], [7.365, 4.574, 9.254], [0.054, 8.964, 9.697], [0.835, 10.534, 1.602], [1.393, 7.353, 1.491], [0.338, 6.502, 9.481], [9.854, 6.712, 5.092], [1.451, 4.005, 0.062], [4.755, 5.22, 0.666], [9.125, 9.38, 4.559], [3.898, 7.39, 3.001], [4.44, 5.531, 7.376], [4.218, 2.819, 8.832], [5.826, 0.543, 10.551], [4.414, 2.126, 3.588], [8.468, 7.334, 10.21], [10.105, 1.847, 0.195], [4.245, 7.678, 5.805], [9.399, 5.148, 0.227], [9.386, 7.746, 2.456], [9.452, 7.52, 7.766], [6.124, 3.433, 2.543], [6.357, 9.28, 9.03], [4.696, 1.993, 5.905], [3.257, 2.566, 1.351], [6.241, 3.726, 6.765], [7.311, 1.565, 4.873], [8.289, 5.261, 6.933], [0.181, 1.062, 8.394], [1.214, 8.998, 4.174], [4.779, 0.336, 8.192], [2.887, 5.846, 9.766], [3.412, 10.183, 6.248], [2.002, 4.205, 7.858], [0.55, 2.72, 2.887], [10.668, 1.061, 5.669], [8.933, 2.538, 6.917]], "Zr": [[3.771, 3.494, 6.915], [6.836, 4.553, 0.934]]}}, "structure_relaxed_by_dft": {"cubic_cell_side_angstrom": 10.643, "positions_angstrom": {"Al": [[3.873, 0.779, 4.831], [3.018, 0.497, 7.772], [5.586, 1.693, 9.18], [9.248, 5.09, 5.425], [0.484, 7.918, 8.283], [7.716, 7.268, 3.072], [1.188, 4.963, 9.227], [3.43, 6.669, 8.263], [10.311, 0.026, 7.032], [7.63, 3.312, 7.822]], "Hf": [[4.883, 9.012, 2.519], [4.46, 9.721, 10.033], [7.977, 1.396, 0.301], [8.928, 5.736, 8.867], [6.294, 5.806, 6.378], [0.512, 0.136, 3.512], [5.131, 1.642, 1.696], [0.491, 0.149, 10.304], [3.242, 6.564, 1.186], [0.433, 2.843, 7.237], [8.293, 9.007, 9.138], [0.415, 7.071, 3.524], [10.11, 6.891, 0.755], [9.234, 2.367, 4.785], [3.603, 5.873, 4.381], [3.591, 3.793, 10.461], [8.453, 8.216, 5.999], [10.325, 3.596, 1.246], [6.06, 3.11, 4.531], [7.527, 10.452, 3.864], [2.278, 8.415, 5.874], [5.413, 9.106, 7.057], [2.487, 3.008, 3.25]], "O": [[2.906, 5.03, 2.64], [2.318, 1.895, 7.017], [5.401, 5.072, 4.722], [8.12, 4.068, 4.489], [2.926, 3.996, 5.019], [4.082, 10.457, 1.399], [0.786, 9.283, 7.014], [8.305, 3.136, 1.288], [6.84, 8.774, 2.751], [1.855, 6.635, 4.895], [1.909, 7.153, 7.505], [2.549, 10.613, 9.448], [4.055, 8.296, 8.491], [4.961, 10.3, 3.991], [7.146, 6.079, 1.997], [4.436, 8.077, 0.6], [6.8, 9.547, 5.668], [10.58, 5.432, 2.388], [2.255, 1.044, 4.06], [10.276, 4.212, 8.539], [8.847, 10.318, 10.512], [6.966, 0.776, 2.064], [9.264, 0.918, 3.321], [7.322, 1.945, 8.967], [6.794, 7.534, 7.299], [10.574, 3.904, 5.515], [7.331, 6.91, 4.796], [5.588, 2.876, 0.11], [8.791, 9.891, 7.372], [7.325, 4.565, 9.218], [0.059, 8.942, 9.667], [0.83, 10.508, 1.601], [1.379, 7.328, 1.502], [0.325, 6.485, 9.471], [9.829, 6.711, 5.084], [1.426, 3.991, 0.076], [4.732, 5.195, 0.663], [9.151, 9.388, 4.549], [3.89, 7.365, 3.005], [4.432, 5.515, 7.372], [4.193, 2.773, 8.807], [5.816, 0.55, 10.524], [4.396, 2.118, 3.582], [8.441, 7.308, 10.188], [10.078, 1.845, 0.196], [4.246, 7.639, 5.79], [9.355, 5.114, 0.216], [9.362, 7.739, 2.463], [9.437, 7.498, 7.746], [6.091, 3.427, 2.522], [6.344, 9.267, 9.017], [4.694, 1.974, 5.893], [3.235, 2.565, 1.345], [6.224, 3.717, 6.745], [7.315, 1.575, 4.844], [8.269, 5.244, 6.913], [0.18, 1.062, 8.367], [1.242, 8.968, 4.155], [4.78, 0.33, 8.168], [2.867, 5.833, 9.76], [3.407, 10.156, 6.238], [2.012, 4.18, 7.876], [0.509, 2.715, 2.932], [10.636, 1.06, 5.631], [8.926, 2.54, 6.872]], "Zr": [[3.771, 3.485, 6.894], [6.806, 4.55, 0.908]]}}, "run_times": ["melt and quench on the learned potential PET-MAD-S 1.6 (with VASP's single points, to correct its pressure), 6 runs (100 to 103 atoms): 4,215 to 7,000 s each on 4 vCPUs (AMD EPYC, Intel Xeon).", "r²SCAN+rVV10 relaxation in VASP, 6 runs (100 to 103 atoms): 258 to 512 s each on 16 vCPUs (AMD EPYC, Intel Xeon).", "r²SCAN response to a field in VASP, 4 runs (100 to 103 atoms): 1,171 to 2,415 s each on 16 vCPUs (AMD EPYC).", "r²SCAN+rVV10 force constants in VASP, 4 runs (100 to 103 atoms): 611 to 1,285 s each on 16 vCPUs (AMD EPYC, Intel Xeon).", "r²SCAN+rVV10 elastic constants in VASP, 6 runs (100 to 103 atoms): 787 to 1,436 s each on 16 vCPUs (AMD EPYC, Intel Xeon).", "HSE06 levels in VASP, 4 runs (100 to 103 atoms): 172 to 316 s each on 16 vCPUs (AMD EPYC, Intel Xeon).", "r²SCAN optical spectrum in VASP, 4 runs (100 to 103 atoms): 576 to 942 s each on 16 vCPUs (AMD EPYC, Intel Xeon)."]}